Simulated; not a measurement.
{"formula": "Ca3SbN", "space_group": "Pm-3m", "property": "lattice thermal conductivity", "of": {"temperature_K": 600}, "method": {"name": "the phonons' Boltzmann equation with three-phonon, four-phonon and isotope scattering, and wave-like tunnelling between branches, on forces from r²SCAN", "program": "The DFT code, phono3py 4.13 and FourPhonon 1.3, with our own scripts for the force constants", "known_error": "In our test of r²SCAN near 300 K on 7 crystals with such strongly damped phonons, it was typically a factor of 1.4 from the measured value, and mostly too low."}, "notes": ["The crystal is taken as perfectly ordered, and any mixing of its elements on one kind of site, as in a solid solution, would usually lower the conductivity, and greatly if their masses differ widely.", "The conductivity is a mean over directions, for the perfect lattice as it is at 0 K, whether or not that survives to this temperature.", "The force constants were fitted to the forces in 74 randomly displaced supercells, with Born charges found by perturbation theory with r²SCAN.", "The strongest bonds set the cubic forces' share, which says little of a loosely held atom.", "The carriers' medians are weighted by the heat that each mode carries, and that of the free path needn't be the product of the other two. These medians follow whichever modes still carry the heat, so more scattering can raise them.", "Branches are counted from the lowest at each wavevector.", "The phonons' mesh has 2,197 wavevectors, and a listed mode's share of the heat is that of all its equivalent wavevectors together. The modes nearest Γ also stand for the longer waves that the mesh misses, so their shares, and those of the lowest frequencies, depend on the mesh. The four-phonon rates are sampled at random, so the lifetime and share of a mode that is scattered mostly that way can be far off.", "Tunnelling between branches is in the conductivity, and is left out of the shares of the heat and of the medians.", "The grains' walls are taken to scatter every phonon.", "Wavevectors q are in the reciprocal axes of the conventional cell.", "The values leave out spin–orbit coupling.", "The remaining notes are on the crystal's structure and ground state.", "With spin–orbit coupling a gap in r²SCAN is usually too narrow, so it needn't be nearer the real one than the gap without."], "caution": "Some of these results are doubtful; see the notes after them.", "structure": {"cell": {"a": 4.846}, "sites": [["Ca", "3c", 0, 0.5, 0.5], ["Sb", "1a", 0, 0, 0], ["N", "1b", 0.5, 0.5, 0.5]], "relaxed_in": "r²SCAN", "starting_structure": "a calculated one from the Materials Project"}, "values": {"conductivity_W_per_m_K": 3.1, "isotopically_pure_conductivity_W_per_m_K": 3.2, "conductivity_in_100_nm_grains_W_per_m_K": 2.6, "frequency_below_which_heat_is_carried_in_100_nm_grains_cm-1": {"50%": 110, "90%": 301}, "percent_of_heat_by_the_lowest_three_branches_in_100_nm_grains": 48, "lattice_thermal_diffusivity_mm2_per_s": 1.8, "isochoric_heat_capacity_MJ_per_m3_K": 1.77, "heat_carriers": {"median_free_path_nm": 5.3, "median_speed_km_per_s": 2.9, "median_lifetime_ps": 2.8, "percent_of_heat_capacity_that_carries_half_the_heat": 3.7}, "frequency_below_which_heat_is_carried_cm-1": {"50%": 81, "90%": 278}, "percent_of_heat_by_frequency_cm-1": {"0 to 50": 28, "50 to 100": 28, "100 to 150": 17, "150 to 200": 10, "200 to 250": 6, "250 to 300": 2, "300 to 350": 2, "350 to 400": 5, "over 400": 2}, "percent_of_heat_by_branch": {"1": 17, "2": 20, "3": 20, "4": 2, "5": 6, "6": 8, "7 to 15": 29}, "modes_that_carry_the_most_heat": [{"branch": 3, "at": "q = (1/13, 1/13, 0)", "equivalent_wavevectors": 12, "frequency_cm-1": 43, "speed_km_per_s": 5.3, "lifetime_ps": 16, "percent_of_heat": 5.0}, {"branch": 3, "at": "q = (1/13, 0, 0)", "equivalent_wavevectors": 6, "frequency_cm-1": 31, "speed_km_per_s": 5.6, "lifetime_ps": 20, "percent_of_heat": 4.0}, {"branch": 2, "at": "q = (1/13, 1/13, 0)", "equivalent_wavevectors": 12, "frequency_cm-1": 28, "speed_km_per_s": 3.6, "lifetime_ps": 23, "percent_of_heat": 3.3}, {"branch": 1, "at": "q = (1/13, 0, 0)", "equivalent_wavevectors": 6, "frequency_cm-1": 20, "speed_km_per_s": 3.7, "lifetime_ps": 27, "percent_of_heat": 2.4}, {"branch": 2, "at": "q = (1/13, 0, 0)", "equivalent_wavevectors": 6, "frequency_cm-1": 20, "speed_km_per_s": 3.7, "lifetime_ps": 27, "percent_of_heat": 2.4}, {"branch": 3, "at": "q = (2/13, 1/13, 0)", "equivalent_wavevectors": 24, "frequency_cm-1": 64, "speed_km_per_s": 4.4, "lifetime_ps": 6.5, "percent_of_heat": 2.2}, {"branch": 2, "at": "q = (2/13, 1/13, 0)", "equivalent_wavevectors": 24, "frequency_cm-1": 43, "speed_km_per_s": 3.3, "lifetime_ps": 12, "percent_of_heat": 2.1}, {"branch": 1, "at": "q = (1/13, 1/13, 0)", "equivalent_wavevectors": 12, "frequency_cm-1": 27, "speed_km_per_s": 3.5, "lifetime_ps": 16, "percent_of_heat": 2.1}], "heat_capacity_weighted_anharmonic_linewidth_percent_of_frequency": 4.1, "cubic_forces_at_classical_thermal_displacements_percent_of_harmonic": 19, "four_phonon_percent_of_heat_carrying_phonons_scattering": 20, "tunnelling_percent_of_conductivity": 10}, "ground_state": {"method": "r²SCAN", "program": "dft", "energy_above_hull_meV_per_atom": 0, "magnetic_order": "none"}, "notes_on_the_results": {"notes": ["The conductivity would be 28% higher without four-phonon scattering, and unchanged in the relaxation-time approximation.", "Our own correction for the longest sound waves, which phono3py's mesh samples poorly, gives 8% of the conductivity.", "Tunnelling isn't calculated again for the mean values without four-phonon scattering, with one isotope of each element and in grains, but is held at 0.32 W/(m K).", "By the fitted force constants, the lowest optical mode at Γ is 113 cm⁻¹, with 52% of its kinetic energy on Sb and 46% on Ca; and the lowest mode of the waves that double the cell, at M, is 71 cm⁻¹, with 100% of its kinetic energy on Ca.", "At 600 K its phonons are strongly damped. Heat then also shifts their frequencies, which is left out, and can change the value by a third or more.", "A separate calculation of its harmonic spectrum, by frozen waves, found no imaginary mode at its own wavevectors.", "The remaining notes are on the crystal's structure and ground state.", "Learned potentials relaxed some other structures of this formula and put them higher, and DFT didn't calculate them, so one may still be lower.", "Without spin–orbit coupling, a narrow gap in r²SCAN of a compound of Sb, Te, Hg or Tl can be too wide as well as too narrow."]}, "run_times": {"this_property": ["Drawing of randomly displaced supercells: 1 s on 4 vCPUs (AMD EPYC).", "r²SCAN single point, 68 runs: from 10 s (20 atoms, 2×2×2 k-mesh) to 45 s (30 atoms, 12 k-points) on 4 vCPUs (AMD EPYC), summing to 28 min.", "r²SCAN single point, 10 runs (30 atoms): from 11 s (16 k-points) to 27 s (24 k-points) on 16 vCPUs (AMD EPYC), summing to 2.7 min.", "r²SCAN DFPT permittivity and Born charges with their ground state (5 atoms, 500 k-points, 2,916-point k-mesh for the density and further k-points of its own for the field's response): 1.9 min on 4 vCPUs (Intel Xeon 6975P-C).", "phono3py and FourPhonon, phonon Boltzmann transport with three-phonon scattering and randomly sampled four-phonon processes, after a fit of force constants to given forces (5 atoms, 2,197 three-phonon q-points): 79 s on 16 vCPUs (AMD EPYC).", "Together these used 3.1 vCPU-hours."]}}